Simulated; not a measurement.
{"formula": "CdGa2S4", "space_group": "I-4", "property": "the band gap in LAK, TASK, mTASK or HLE17, semilocal stand-ins for a hybrid", "method": {"name": "a meta-GGA made for gaps, starting from the crystal as relaxed in r²SCAN", "program": "VASP 6.6.1", "settings": {"functional": "LAK"}, "run_in": "LAK", "in_general": "Each meta-GGA is self-consistent on the ground state's structure and magnetic order, without spin–orbit coupling. In our tests against measured gaps, mean errors for s–p semiconductors and wide-gap insulators were: TASK +0.1 and −0.5 eV, mTASK +0.4 and +0.5, LAK −0.2 and −2.4, HLE17 −0.3 and −1.7, and r²SCAN −0.6 and −2.5. All were low for oxides with empty d shells, and TASK averaged −0.7 in oxides and fluorides. VASP gives the levels, and our own scripts find the band edges. Any check in GPAW calls Libxc through a wrapper of our own for LAK and HLE17, and makes some of its PAW files afresh."}, "values": {"band_gap_in_LAK_in_eV": 3.11, "excess_of_the_least_direct_gap_over_the_band_gap_in_LAK_in_eV": 0}, "structure": {"cell": {"a": 5.6, "c": 10.198}, "sites": [["Cd", "2a", 0, 0, 0], ["Ga", "2b", 0, 0, 0.5], ["Ga", "2c", 0, 0.5, 0.25], ["S", "8g", 0.2332, 0.2271, 0.6354]], "relaxed_in": "r²SCAN", "starting_structure": "a measured one from the Crystallography Open Database"}, "notes_on_the_results": {"notes": ["Band gap in LAK, by VASP, on the structure that r²SCAN gave: 3.11 eV, direct, at Γ.", "Band gap in r²SCAN itself, by our DFT code in the ground state: 2.73 eV, direct, at Γ."]}, "run_times": {"this_calculation": ["VASP, LAK ground state and band-edge search (7 atoms, 4×4×4 k-mesh): 78 s on 16 vCPUs (AMD EPYC)."]}}